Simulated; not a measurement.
{"formula": "Sr2PdAuP2", "space_group": "P-6m2", "property": "relaxed structure and formation energy", "method": {"name": "r²SCAN", "program": "dft", "known_error": "On compounds other than oxides and halides in our tests, it missed measured formation enthalpies by 0.06 eV per atom and volumes by 1.6% on average. Its competing phases and elements may have used any of our builds. Put on one zero, their energies agreed within 0.13 meV per atom in nine of ten, but about one magnetic run in fifty ended in another state."}, "notes": ["A learned potential took the relaxation's first steps, and DFT finished it. No distortion of lower symmetry was looked for, except any that an order of spins or orbitals brings, so the crystal may be unstable against one.", "The values with spin–orbit coupling rest on a further run, with no atom moved. All the others leave it out.", "The hull is built from a list of measured and predicted phases of these elements, in the same method. Most of those were relaxed by a learned potential and then loosely by DFT, which in a few left the potential's cell as it was.", "In our tests the cohesive energies of 22 transition metals missed by 0.4 eV per atom on average, and a compound carries its elements' errors in proportion.", "The states at the Fermi level are averaged over about 0.1 eV.", "A label such as P1 counts that element's sites, in the structure's order.", "Our list of phases has no other structure of this formula, so none was compared."], "structure": {"cell": {"a": 4.228, "c": 8.753}, "sites": [["Sr", "2g", 0, 0, 0.2416], ["Pd", "1c", "1/3", "2/3", 0], ["Au", "1f", "2/3", "1/3", 0.5], ["P", "1d", "1/3", "2/3", 0.5], ["P", "1e", "2/3", "1/3", 0]], "relaxed_in": "r²SCAN", "before_relaxation": {"source": "a calculated one from the Open Quantum Materials Database", "space_group": "P-6m2", "cell": {"a": 4.248, "c": 8.813}, "sites": [["Sr", "2g", 0, 0, 0.2404], ["Pd", "1c", "1/3", "2/3", 0], ["Au", "1f", "2/3", "1/3", 0.5], ["P", "1d", "1/3", "2/3", 0.5], ["P", "1e", "2/3", "1/3", 0]]}}, "values": {"formation_energy_eV_per_atom": -1.095, "energy_above_hull_meV_per_atom": 0, "cohesive_energy_eV_per_atom": 4.08, "band_gap_eV": 0.0, "states_at_fermi_level_per_eV_per_atom": 0.18, "unenhanced_sommerfeld_coefficient_mJ_per_K2_per_mol_of_atoms": 0.43, "density_g_per_cm3": 6.63, "volume_Å3_per_atom": 22.58, "magnetic_order": "none", "formation_energy_with_spin_orbit_eV_per_atom": -1.101, "band_gap_with_spin_orbit_eV": 0.0, "states_at_fermi_level_with_spin_orbit_per_eV_per_atom": 0.18, "dimensions_of_bonding": 3, "is_polar": false, "nearest_neighbours_Å": {"Au–P": 2.44, "Pd–P": 2.44, "Sr–Pd": 3.23}, "neighbours": {"Sr": "3 Pd at 3.23 Å, 6 P (3 at 3.23 and 3 at 3.33 Å) and 3 Au at 3.33 Å [SrP₆ octahedron, angles 79 to 100°]", "Pd": "3 P at 2.44 Å and 6 Sr at 3.23 Å [PdP₃ trigonal plane]", "Au": "3 P at 2.44 Å and 6 Sr at 3.33 Å [AuP₃ trigonal plane]", "P1": "3 Au at 2.44 Å and 6 Sr at 3.33 Å [PAu₃Sr₆ tricapped trigonal prism]", "P2": "3 Pd at 2.44 Å and 6 Sr at 3.23 Å"}, "lowest_mixture_of_other_formulas": [{"formula": "SrAuP", "space_group": "P6_3/mmc", "share_of_atoms": 0.5, "formation_energy_eV_per_atom": -1.051, "structure_is_from": "the Materials Project"}, {"formula": "SrPdP", "space_group": "P6_3/mmc", "share_of_atoms": 0.5, "formation_energy_eV_per_atom": -1.117, "structure_is_by_analogy": true}], "energy_above_that_mixture_meV_per_atom": -11}, "notes_on_the_results": {"notes": ["Through its 6 P, Sr shares faces with 2 Sr, edges with 6 Sr, 3 Pd and 3 Au, and corners with 12 Sr (Sr–P–Sr 136 to 137°), 3 Pd and 3 Au. Through its 3 P, Pd shares edges with 6 Sr, and corners with 6 Sr and 6 Pd (Pd–P–Pd 120°). Through its 3 P, Au shares edges with 6 Sr, and corners with 6 Sr and 6 Au (Au–P–Au 120°).", "The formation energy is relative to fcc Sr (ferromagnetic in r²SCAN, unlike the real metal; the moments lower that metal by about 8 meV per Sr atom), fcc Pd (ferromagnetic in r²SCAN, unlike the real metal; the moments lower that metal by about 10 meV per Pd atom), fcc Au and black P (measured enthalpies usually start from red P or else from white P, which lies higher).", "The relaxed crystal is itself among the listed phases, one from OQMD.", "No lower state came from starting with parallel spins."]}, "run_times": {"relaxation_and_ground_state": ["The learned potential PET-MAD, first guess at the structure, which DFT may not use (6 atoms): 13 s on 4 vCPUs (AMD EPYC).", "r²SCAN single point, 5 runs (6 atoms): from 9 s (81 k-points, spin-polarised) to 20 s (864 k-points) on 4 vCPUs (AMD EPYC), summing to 68 s.", "r²SCAN relaxation (6 atoms, 405 k-points, 5 steps): 17 s on 4 vCPUs (AMD EPYC).", "r²SCAN single point with band energies (6 atoms, 405 k-points, bands at 158 k-points): 26 s on 4 vCPUs (AMD EPYC).", "r²SCAN single point with density of states (6 atoms, 196 k-points, 1,568-point k-mesh for the density of states): 20 s on 4 vCPUs (AMD EPYC).", "r²SCAN+SOC single point with density of states (6 atoms, 196 k-points, 1,568-point k-mesh for the density of states): 23 s on 16 vCPUs (AMD EPYC).", "Together these used 16 vCPU-minutes."]}}